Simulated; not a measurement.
{"formula": "IrPdSb6", "space_group": "C2/m", "property": "Mössbauer parameters", "of": {"nucleus": "193Ir"}, "method": {"name": "r²SCAN+rVV10", "program": "dft", "known_error": "These runs use's own PAW data, which differ from the ground state's."}, "notes": ["Spin–orbit coupling is left out, which can move the gradients at and beside Ir and Sb. In our tests it moved some heavy elements' by next to nothing, and Bi's in Bi₂Se₃ by over half.", "Where the asymmetry is near 1, the signs and Vzz's axis say little."], "structure": {"cell": {"a": 13.189, "b": 9.356, "c": 9.382, "beta": 134.57}, "sites": [["Ir", "4e", 0.25, 0.25, 0], ["Pd", "4f", 0.25, 0.25, 0.5], ["Sb", "4i", 0.1531, 0, 0.3086], ["Sb", "4i", 0.1622, 0, 0.0111], ["Sb", "8j", 0.002, 0.3463, 0.8441], ["Sb", "8j", 0.1534, 0.1583, 0.6571]], "relaxed_in": "r²SCAN+rVV10", "starting_structure": "a calculated one from the Alexandria database"}, "values": {"sites": {"Ir": {"isomer_shift_mm_per_s": -0.39, "quadrupole_splitting_mm_per_s": -0.55, "Vzz_1e21_V_per_m2": -3.12, "asymmetry": 0.96, "Vzz_axis": "at 39° to its shortest bond (to Sb)"}}}, "ground_state": {"method": "r²SCAN+rVV10", "program": "dft", "energy_above_hull_meV_per_atom": 42, "magnetic_order": "none"}, "notes_on_the_results": {"notes": ["The parameters are for atoms at rest. Velocities are for the γ ray of 73 keV. The splitting has the sign of eQVzz, for the ground level's tabulated quadrupole moment Q of +751 mb (Stone, IAEA, INDC(NDS)-0833, 2021).", "At Ir, a coarser mesh of k-points changes the quadrupole splitting by 0.03 mm/s.", "By Löwdin's projections in the DFT code, Ir's d orbitals hold 8.17 electrons, and dxy + dx²−y² − (dxz + dyz)/2 − dz² is −0.07, with z along the axis of Vzz. These counts move charge from anions to cations, so they compare only between sites with like neighbours, and to about 0.03 electron. A positive imbalance makes Vzz more positive, but uneven p orbitals, which aren't counted, often outweigh it.", "The isomer shift is against Ir metal, from the density at the nucleus by a straight line that is fitted to the measured shifts of 7 sites. So few sites make the known error itself unsure, and five of them are complex ions, which we calculated in salts of our own choice."]}, "run_times": {"this_property": ["r²SCAN+rVV10 single point with electric field gradients (16 atoms, 500 k-points): 40 s on 16 vCPUs (Intel Xeon).", "r²SCAN+rVV10 single point with electric field gradients on a coarser k-mesh as a check (16 atoms, 6×6×6 k-mesh): 95 s on 4 vCPUs (Intel Xeon).", "r²SCAN+rVV10 single point (16 atoms, 6×6×6 k-mesh): 49 s on 16 vCPUs (Intel Xeon).", "Together these used 30 vCPU-minutes."]}}